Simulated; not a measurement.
{"formula": "TlBr", "space_group": "Pm-3m", "property": "sound speeds, the Debye temperature, and rough estimates of the thermal conductivity", "method": {"name": "Christoffel's equation for sound, starting from the crystal as relaxed in vdW-DF3-opt2", "program": "VASP 6.6.1", "run_in": "vdW-DF3-opt2", "by_quantity": ["Debye temperature, longitudinal speed of sound, transverse speed of sound: vdW-DF3-opt2, from the elastic constants"], "in_general": "The elastic constants, from strained cells in the ground state's own method, give the speeds and the Debye temperature. Cahill's model gives the conductivity of a glass, and Slack's formula a rough one for the crystal, with no scattering calculated and the anharmonicity guessed from Poisson's ratio. In our test on 51 measured crystals, with r²SCAN's elastic constants, Slack's was typically off by a factor of 2.6, either way. The ground state's own program gives the stresses. Our own scripts fit the elastic constants to them, and apply the published formulas."}, "structure": {"cell": {"a": 3.957}, "sites": [["Tl", "1a", 0, 0, 0], ["Br", "1b", 0.5, 0.5, 0.5]], "relaxed_in": "vdW-DF3-opt2", "starting_structure": "a measured one from the Crystallography Open Database"}, "values": {"longitudinal_sound_speed_of_a_polycrystal_in_km/s": 2.31, "shear_sound_speed_of_a_polycrystal_in_km/s": 1.21, "Debye_mean_of_the_sound_speeds_in_km/s": 1.36, "highest_sound_speed_in_any_direction_in_km/s": 2.36, "lowest_sound_speed_in_any_direction_in_km/s": 1.17, "acoustic_impedance_of_a_polycrystal_in_MRayl": 17.6, "Debye_temperature_from_the_elastic_constants_in_K": 129, "least_lattice_thermal_conductivity_at_300_K_by_Cahill's_model_in_W/(m_K)": 0.26, "lattice_thermal_conductivity_at_300_K_by_Slack's_formula_in_W/(m_K)": 1.8}, "notes_on_the_results": {"notes": ["Sound, from the elastic constants by VASP's vdW-DF3-opt2: in a polycrystal 2.31 km/s lengthwise and 1.21 in shear, from a bulk modulus of 25.8 GPa, a shear modulus of 11.2 GPa and a density of 7.62 g/cm³. Its acoustic impedance is 17.6 MRayl.", "The three waves' speeds in km/s are 2.36, 1.17 and 1.17 along a. Over all directions they range from 1.17 to 2.36.", "Debye temperature: 129 K, from a mean speed of 1.36 km/s, which is over the single crystal's directions and weights the slowest waves most.", "Cahill's model gives 0.26 W/(m K) at 300 K for the conductivity that its lattice would have as a glass, which is roughly the least that it could have.", "Slack's formula gives 1.8 W/(m K) at 300 K, for 2 atoms in the primitive cell and a Grüneisen parameter of 1.83, which is only guessed from Poisson's ratio, 0.31. No scattering of phonons was calculated."]}, "run_times": {"this_calculation": ["The learned potential PET-OMat, finite-difference Hessian to precondition DFT's relaxation, 2 runs (2 atoms): 1 s each on 4 vCPUs (AMD EPYC).", "VASP, vdW-DF3-opt2 relaxation in a fixed cell for the elastic constants, 2 runs (2 atoms, 500 k-points, 1 step): 18 to 83 s each on 16 vCPUs (AMD EPYC).", "Together these used 27 vCPU-minutes."]}}